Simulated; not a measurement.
{"formula": "CrPd6Au5", "space_group": "Immm", "property": "relaxed structure and formation energy", "method": {"name": "r²SCAN", "program": "dft", "known_error": "On magnetic metals in our tests, it missed measured formation enthalpies by 0.08 eV per atom and volumes by 2% on average. Its competing phases and elements may have used any of our builds. Put on one zero, their energies agreed within 0.13 meV per atom in nine of ten, but about one magnetic run in fifty ended in another state."}, "notes": ["A learned potential took the relaxation's first steps, and DFT finished it. No distortion of lower symmetry was looked for, except any that an order of spins or orbitals brings, so the crystal may be unstable against one.", "The values with spin–orbit coupling rest on a further run, with no atom moved and the spins started along c. All the others leave it out.", "The hull is built from a list of measured and predicted phases of these elements, in the same method. Most of those were relaxed by a learned potential and then loosely by DFT, which in a few left the potential's cell as it was.", "In our tests the cohesive energies of 22 transition metals missed by 0.4 eV per atom on average, and a compound carries its elements' errors in proportion.", "The states at the Fermi level are averaged over about 0.1 eV.", "A label such as Pd1 counts that element's sites, in the structure's order.", "The formation energy is relative to antiferromagnetic bcc Cr, fcc Pd (ferromagnetic in r²SCAN, unlike the real metal; the moments lower that metal by about 10 meV per Pd atom) and fcc Au.", "r²SCAN puts the magnetic metals Cr, Fe and Co too low in energy beside many of their compounds, so one that has been made can seem unstable, most of all where that element is among its competing phases. In our tests, the formation energies of CoSb, Co₂P, Zr₂Co, HfCo₂, FeGe, FeSi and Cr₃Si lay about 0.1 to 0.2 eV per atom above measured ones, but those of Pt's alloys with Cr or Fe (CrPt₃, FePt, FePt₃ and Fe₃Pt) lay about as far below.", "r²SCAN can give a metal moments that are too large, or that the real one lacks, and can choose the wrong order."], "values": {"formation_energy_eV_per_atom": -0.129, "energy_above_hull_meV_per_atom": 9, "cohesive_energy_eV_per_atom": 3.9, "band_gap_eV": 0.0, "states_at_fermi_level_per_eV_per_atom": 0.68, "unenhanced_sommerfeld_coefficient_mJ_per_K2_per_mol_of_atoms": 1.61, "density_g_per_cm3": 14.55, "volume_Å3_per_atom": 15.93, "magnetic_order": "antiferromagnetic", "kind_of_order_is_decided_in_this_method": true, "net_moment_μB_per_formula_unit": 0.0, "formation_energy_with_spin_orbit_eV_per_atom": -0.137, "band_gap_with_spin_orbit_eV": 0.0, "states_at_fermi_level_with_spin_orbit_per_eV_per_atom": 0.7, "dimensions_of_bonding": 3, "is_polar": false, "nearest_neighbours_Å": {"Pd–Au": 2.76, "Cr–Pd": 2.78}, "neighbours": {"Cr": "8 Pd (4 at 2.78 and 4 at 2.79 Å) and 4 Au at 2.82 Å [cuboctahedron]", "Pd1": "6 Au (2 at 2.76 and 4 at 2.84 Å), 2 Cr at 2.78 Å and 4 Pd at 2.83 Å [cuboctahedron]", "Pd2": "1 Cr at 2.79 Å, 7 Au at 2.80 to 2.87 Å and 4 Pd (2 at 2.83 and 2 at 2.87 Å) [cuboctahedron]", "Au1": "8 Pd (4 at 2.82 and 4 at 2.84 Å) and 4 Au at 2.84 Å [cuboctahedron]", "Au2": "8 Pd (2 at 2.82, 4 at 2.83 and 2 at 2.84 Å) and 4 Au (2 at 2.84 and 2 at 2.87 Å) [cuboctahedron]", "Au3": "8 Pd (2 at 2.76, 4 at 2.80 and 2 at 2.87 Å), 2 Cr at 2.82 Å and 2 Au at 2.87 Å [cuboctahedron]"}, "lowest_mixture_of_other_formulas": [{"formula": "PdAu", "space_group": "I4_1/amd", "share_of_atoms": 0.667, "formation_energy_eV_per_atom": -0.111, "structure_is_from": "our own calculations"}, {"formula": "CrPd2Au", "space_group": "P4/mmm", "share_of_atoms": 0.333, "formation_energy_eV_per_atom": -0.19, "structure_is_from": "Alexandria"}], "energy_above_that_mixture_meV_per_atom": 9}, "structure": {"cell": {"a": 4.019, "b": 7.869, "c": 12.088}, "sites": [["Cr", "2a", 0, 0, 0], ["Pd", "4h", 0, 0.2559, 0.5], ["Pd", "8l", 0, 0.2469, 0.1651], ["Au", "2d", 0.5, 0, 0.5], ["Au", "4i", 0, 0, 0.3338], ["Au", "4j", 0.5, 0, 0.164]], "relaxed_in": "r²SCAN", "before_relaxation": {"source": "a guess, made by putting other elements into another crystal's structure, and relaxing or resizing it with learned potentials", "space_group": "Immm", "cell": {"a": 4.051, "b": 7.757, "c": 12.223}, "sites": [["Cr", "2a", 0, 0, 0], ["Pd", "4h", 0, 0.2569, 0.5], ["Pd", "8l", 0, 0.2462, 0.1639], ["Au", "2d", 0.5, 0, 0.5], ["Au", "4i", 0, 0, 0.3336], ["Au", "4j", 0.5, 0, 0.1651]]}}, "notes_on_the_results": {"notes": ["Another structure of this formula, one from Alexandria in space group P2/m, lies 7 meV per atom above the crystal.", "The relaxed crystal is itself among the listed phases, one built by analogy with a form of Pd₆Au₅Ge."]}, "run_times": {"relaxation_and_ground_state": ["The learned potential PET-OMat, first guess at the structure, which DFT may not use (12 atoms): 10 s on 4 vCPUs (AMD EPYC).", "r²SCAN single point (12 atoms, 48 k-points, spin-polarised): 27 s on 4 vCPUs (Intel Xeon).", "r²SCAN single point, 8 runs (spin-polarised): from 28 s (24 atoms, 144 k-points, light settings) to 2.2 min (24 atoms, 192 k-points, light settings) on 16 vCPUs, summing to 8.1 min.", "r²SCAN relaxation, 2 runs (spin-polarised): 27 s (12 atoms, 189 k-points, 5 steps) and 2.2 min (24 atoms, 5×5×5 k-mesh, 6 steps) on 16 vCPUs (Intel Xeon).", "r²SCAN single point with band energies (24 atoms, 288 k-points, bands at 185 k-points, spin-polarised): 4.3 min on 16 vCPUs (Intel Xeon).", "r²SCAN single point with density of states (24 atoms, 60 k-points, 480-point k-mesh for the density of states, spin-polarised): 2.0 min on 16 vCPUs (Intel Xeon).", "r²SCAN+SOC single point with density of states (24 atoms, 60 k-points, 480-point k-mesh for the density of states): 4.9 min on 16 vCPUs (Intel Xeon).", "Together these used 5.9 vCPU-hours."]}}